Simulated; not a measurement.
{"formula": "Sc2W3O12", "space_group": "Pbcn", "property": "point defect", "of": {"defect": "interstitial H"}, "method": {"name": "r²SCAN supercell at one k-point, searched from several starting structures in PBEsol, corrected for its size, and set against HSE06's band edges", "program": "VASP 6.6.1, with our DFT code for the band edges and the permittivity, and pydefect 0.10.1 for the correction", "known_error": "Hydrogen's levels were 0.07 eV from measured ones on average in eight semiconductors, though in wide gaps it came out deep where a shallow state is also seen; formation energies were 0.5 eV off for Schottky and Frenkel pairs, nearly all in halides, and a like calculation of neutral oxygen vacancies was 0.8 eV off."}, "notes": ["Charges from +1 to −1 were calculated, in a supercell of 68 atoms whose images lie 9.6 Å apart. There, at one mean-value k-point, away from Γ, VASP relaxed eleven defect structures with PBEsol, and then, with r²SCAN, the best at each charge that the defect held. A relaxation stops, often at its first step in the second functional, once it is predicted to gain under 4 meV more in the first or 8 meV in the second, and that gain is counted. One that runs out of steps may have up to 50 meV left. The size correction (after Kumagai and Oba) uses a static permittivity of 7.2 to 7.7 by axis.", "Only its likeliest places were calculated, so a lower one may have been missed. Only the nearest neighbours are listed, so longer bonds may be left out. In such a compound of W, HSE06's gap may be too wide as well as too narrow, and the levels' depths err with it. The edges' error also passes into the formation energies of charged states, and of those with a shallow or localised carrier.", "The remaining notes are on the crystal's structure and ground state.", "In a wide-gap oxide of Ti, V, Nb, Ta, Mo or W, the gap in r²SCAN is typically 0 to 15% below the measured edge of absorption, by our tests."], "caution": "Some of these results are doubtful; see the notes after them.", "values": {"host_band_gap_eV": 5.75, "stable_charges": [1, -1], "transition_levels": [{"charges": "+1/-1", "above_valence_band_eV": 4.37, "below_conduction_band_eV": 1.38}], "formation_energy_with_fermi_level_at_valence_band_top_eV": {"+1": -2.35, "0": 2.13, "-1": 6.39}, "formation_energy_with_fermi_level_in_mid_gap_eV": 0.52, "growth_for_these_energies": {"favours_the_defect": "most", "chemical_potentials_from_elements_at_0_K_eV": {"H": -0.71}, "in_equilibrium_with": ["H₂ gas at 1000 K and 1 bar"]}, "capture_of_a_carrier": {"charge_before": -1, "captures": "hole", "zero_phonon_line_eV": 4.26, "relaxation_energy_eV": 2.48, "mean_phonon_energy_meV": null, "huang_rhys_factor": null, "classical_barrier_to_nonradiative_capture_eV": null, "emission_peak_if_radiative_eV": 1.78, "emission_width_at_300_K_eV": 0.91}}, "structure": {"cell": {"a": 13.365, "b": 9.621, "c": 9.718}, "sites": [["Sc", "8d", 0.119, 0.2493, 0.0342], ["W", "4c", 0, 0.9755, 0.25], ["W", "8d", 0.1444, 0.3959, 0.3809], ["O", "8d", 0.0275, 0.3216, 0.4247], ["O", "8d", 0.0604, 0.1301, 0.8742], ["O", "8d", 0.0904, 0.0828, 0.1689], ["O", "8d", 0.1397, 0.4219, 0.9081], ["O", "8d", 0.1692, 0.3634, 0.2044], ["O", "8d", 0.2392, 0.3212, 0.4853]], "relaxed_in": "r²SCAN", "starting_structure": "a measured one from the Crystallography Open Database"}, "ground_state": {"method": "r²SCAN", "program": "our DFT code", "energy_above_hull_meV_per_atom": 0, "magnetic_order": "none"}, "notes_on_the_results": {"notes": ["Aligned by the mean electrostatic potential, HSE06's valence-band top lies 0.69 eV below r²SCAN's, and its conduction-band bottom 0.50 eV above r²SCAN's, whose gap is 4.56 eV with the supercell's settings. These values leave out spin–orbit coupling, which hardly changes the ground state's gap. Unless it is said below, a deep level stays put while those edges move, so its depth changes by that edge's shift.", "The level (+1/−1) takes more than one electron at once (negative U), and there the charge 0 lies 0.11 eV higher.", "At a charge of +1, it has 1 O at 0.96 Å. At a charge of −1, it has 2 W at 2.06 to 2.11 Å and 4 O at 2.42 to 2.50 Å.", "At a charge of −1 the defect can capture a hole from the valence-band top, which frees 4.26 eV. The atoms then rearrange, by 8.9 amu^½ Å in mass-weighted distance, and give 2.48 eV to phonons, so the emission peaks at 1.78 eV. Of that relaxation, 0.32 eV is the correction for the cell's size, mostly for the ions' polarisation beyond it. The motion and its forces are only those within the cell. An atom moves by 1.5 Å or more, so that distance is too long if a like site lies nearer. By the forces that set off that motion, the phonons' mean energy is 35 meV, and so the Huang–Rhys factor is 70. That makes the band 0.70 eV wide at half its height in the cold, and 0.91 eV at 300 K. The two states' parabolas cross 0.32 eV up, which is the classical barrier to capture without light. Any error in HSE06's gap passes into these energies. This capture is at the level (0/−1), 4.26 eV above the valence-band top and 1.49 eV below the conduction-band bottom. That isn't among the levels above, since the state at a charge of 0 misses being stable by 0.11 eV where it comes nearest. In that state, with one unpaired electron and 77% of the atoms' spin on one W, it has 1 O at 0.96 Å. One pair of parabolas doesn't describe so long a move, so the phonons' energy, the Huang–Rhys factor and the barrier can't be trusted. The hole is taken from its band's edge, though by this method it first traps itself in this crystal, by 0.59 eV, which would lower the zero-phonon line by as much. In our tests in GaN, this method's emission peaks were 0.15 to 0.9 eV too low.", "H₂ is taken as no richer than at 1000 K and 1 bar, and all else is at 0 K. Steam and hydrogen's other gaseous compounds are counted only as solids at 0 K, so in a crystal that hydrogen reduces easily the true formation energy is higher. With the Fermi level less than 2.35 eV above the valence-band top its energy is below zero, so it would form until it had pushed the Fermi level back."]}, "run_times": {"this_property": ["Our DFT code, r²SCAN single point (68 atoms, 8 k-points): 11 s on 16 vCPUs (AMD EPYC).", "Our DFT code, HSE06 single point with band energies (68 atoms, 4 k-points, bands at 3 k-points): 7.9 min on 32 vCPUs (Intel Xeon).", "Our DFT code, r²SCAN single point with band energies (68 atoms, 3×3×3 k-mesh, bands at 4 k-points): 22 s on 16 vCPUs (AMD EPYC).", "Our DFT code, r²SCAN DFPT Γ-point phonons, permittivity and Born charges with their ground state (68 atoms, 8 k-points, further k-points of its own for the field's response): 5.4 min on 16 vCPUs (AMD EPYC).", "pydefect, finite-size charge corrections, 12 runs: 2 s each on 4 vCPUs, summing to 24 s.", "Its runs, timed or not, include those on the perfect crystal, and any on an element, but not those behind its hull of competing phases."]}}